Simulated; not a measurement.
{"formula": "La2NHTe", "space_group": "I-4m2", "property": "refractive index and optical absorption", "method": {"name": "r²SCAN by independent particles, moved to HSE06's gap, without excitons, local fields, phonons or spin–orbit coupling", "program": "dft", "known_error": "In our tests on 54 crystals with direct gaps over 1.2 eV, it missed the refractive index measured below the gap by 3% on average, while Abbe numbers were about a quarter too high, and absorption near the edge was often only half the measured."}, "notes": ["If p, d or f levels of Te form a band edge, spin–orbit coupling mixes them, which can brighten a weak or forbidden transition, though not one that parity forbids, and can shrink the spread between polarisations. r²SCAN misplaces the f levels of La, so the transitions from or to them are unreliable.", "The onsets share the error of HSE06's gap. In our tests on 150 semiconductors to which it gave 1 to 4 eV, HSE06 missed the measured gap by 0.3 eV on average, and was up to about 1 eV too narrow in ionic ones.", "Coordinates of k are in the reciprocal axes of the conventional cell.", "The remaining notes are on the crystal's structure and ground state.", "With spin–orbit coupling a gap in r²SCAN is usually too narrow, so it needn't be nearer the real one than the gap without."], "caution": "Some of these results are doubtful; see the notes after them.", "values": {"refractive_index_at_long_wavelengths": 2.75, "electronic_permittivity": 7.58, "refractive_index_at_589_nm": 2.99, "refractive_index_at_589_nm_by_polarisation": {"across c": 3.0, "along c": 2.98}, "birefringence_at_long_wavelengths": 0.064, "birefringence_at_589_nm": 0.019, "abbe_number": null, "onset_of_direct_absorption_at_1_per_μm_eV": 1.55, "onset_above_band_gap_eV": 0.09, "onset_of_direct_absorption_at_10_per_μm_eV": 3.06, "direct_absorption_at_589_nm_per_μm": 1.6, "efficiency_of_an_ideal_solar_cell_0.5_μm_thick_by_direct_absorption_percent": 25.4}, "structure": {"cell": {"a": 4.05, "c": 13.44}, "sites": [["La", "4e", 0, 0, 0.3465], ["N", "2c", 0, 0.5, 0.25], ["H", "2d", 0, 0.5, 0.75], ["Te", "2a", 0, 0, 0]], "relaxed_in": "r²SCAN", "starting_structure": "a calculated one from the Alexandria database"}, "ground_state": {"method": "r²SCAN", "program": "dft", "energy_above_hull_meV_per_atom": 0, "magnetic_order": "none"}, "notes_on_the_results": {"notes": ["Every transition is moved up by 0.34 eV, which makes the least direct gap 1.47 eV, as in HSE06. That is also its band gap.", "The transition across r²SCAN's least direct gap, at the zone-boundary point k = (0, 0, 1), is weak: its Kane energy 2|p|²/m is 0.78 eV, as a mean over polarisations (1.2 across c and 0.00 along c). That is summed over the 2 transitions within about 0.03 eV of the lowest. The first transition at that point whose mean Kane energy is 1 eV or more lies 1.30 eV higher.", "Some polarisation reaches 1 per μm at 1.50 eV, and at 2.73 eV all of them do, a spread of 1.23 eV. By axis, it is first reached at 1.50 eV across c and 2.73 eV along c.", "Up to 8 eV, the mean ε₂, smoothed by 0.1 eV, has a peak of 12 at 4.6 eV.", "Light of 589 nm lies above the direct gap, so the index there is the real part of a complex one, which we haven't tested and which can change fast with the wavelength. The mean index rises by 0.2215 from 656 to 486 nm, for an Abbe number of 9.0, which doesn't count, since the crystal absorbs at or near those wavelengths.", "Sunlight (AM1.5G) offers 30.3 mA/cm² above the band gap of 1.47 eV, of which a film 500 nm thick on a mirror, with no reflection at its front, absorbs 23.8. With only the radiative loss of a perfect absorber with that gap, a film's efficiency would be 25.4%.", "Spin–orbit coupling, which is left out, narrows the least direct gap by 0.28 eV, and may move the onsets by as much. The absorption at 589 nm could then be much stronger.", "The remaining notes are on the crystal's structure and ground state.", "Without spin–orbit coupling, a narrow gap in r²SCAN of a compound of Sb, Te, Hg or Tl can be too wide as well as too narrow."]}, "run_times": {"this_property": ["HSE06 single point with band energies (5 atoms, 147 k-points, bands at 5 k-points): 14 s on 16 vCPUs (AMD EPYC).", "r²SCAN single point with independent-particle optics (5 atoms, 147 k-points, 68 bands, k·p interpolation between the k-points): 17 s on 4 vCPUs (AMD EPYC).", "r²SCAN single point with independent-particle optics (5 atoms, 147 k-points, 1 k-point for the optics, 32 empty bands): 7 s on 4 vCPUs (AMD EPYC).", "Together these used 5.3 vCPU-minutes."]}}